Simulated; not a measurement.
{"formula": "TaPd2Pt4", "space_group": "C2/m", "property": "plasma frequency and Fermi velocity", "method": {"name": "r²SCAN", "program": "The DFT code and BoltzTraP2 26.3.1", "known_error": "In our tests on 28 metals, its plasma frequencies missed the measured ones by 13% in the median and were mostly too high, most of all in the magnets Fe and FeSn, at 1.7 and 2.6 times the measured."}, "notes": ["BoltzTraP2 interpolated the bands from 4095 irreducible k-points. The sums over the Fermi surface are at 300 K, without spin–orbit coupling. The plasma frequency is Drude's, unscreened. All electrons are taken to have one mean free path λ, which isn't calculated. Correlations that make electrons heavier are left out."], "structure": {"cell": {"a": 8.866, "b": 3.919, "c": 6.241, "beta": 98.31}, "sites": [["Ta", "2a", 0, 0, 0], ["Pd", "4i", 0.2854, 0, 0.8637], ["Pt", "4i", 0.1459, 0, 0.4204], ["Pt", "4i", 0.4332, 0, 0.2823]], "relaxed_in": "r²SCAN", "starting_structure": "a calculated one from the Alexandria database"}, "values": {"plasma_frequency_eV": 3.52, "rms_fermi_velocity_1e5_m_per_s": 3.15, "resistivity_times_mean_free_path_1e-16_ohm_m2": 14.1, "lowest_plasma_frequency_eV": 2.76, "highest_plasma_frequency_eV": 3.9, "resistivity_times_mean_free_path_along_best_axis_1e-16_ohm_m2": 11.4, "resistivity_times_mean_free_path_along_worst_axis_1e-16_ohm_m2": 20.2}, "ground_state": {"method": "r²SCAN", "program": "dft", "energy_above_hull_meV_per_atom": 59, "magnetic_order": "none"}, "notes_on_the_results": {"notes": ["The plasma frequency is 3.90 eV normal to the bc plane, 3.80 along b and 2.76 along c, with a root mean square of 3.52. On their own k-mesh, these sums have 0.74 states per eV and atom at the Fermi level.", "The resistivity times λ is 11.4 × 10⁻¹⁶ Ω m² normal to the bc plane, 13.1 along b and 20.2 along c, with a harmonic mean of 14.1."]}, "run_times": {"this_property": ["r²SCAN single point with band energies, 9 runs (7 atoms, 480 k-points): from 10 s (bands at 216 k-points) to 19 s (bands at 1,365 k-points) on 16 vCPUs (AMD EPYC), summing to 2.1 min.", "BoltzTraP2, band interpolation and Boltzmann transport, 3 runs (7 atoms, 5 bands): from 4 s (216 irreducible k-points) to 10 s (1,403 irreducible k-points) on 4 vCPUs (AMD EPYC), summing to 19 s.", "BoltzTraP2, band interpolation and Boltzmann transport (7 atoms, 5 bands, 4,095 irreducible k-points): 53 s on 32 vCPUs (AMD EPYC).", "Together these used 63 vCPU-minutes."]}}